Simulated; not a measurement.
{"material": "amorphous SiO₂/largely crystalline HfO₂ with an oxide layer of 75% Ga and 25% Eu", "family": "dipole layers between amorphous silica and largely crystalline hafnia", "design": {"dopant": "Eu", "codopant": "Ga", "share": 75}, "added_cations_1e14_per_cm2": {"Eu": 1.81, "Ga": 5.44}, "method": "Learned potentials made this structure. NEP89 quenched the two films, and PET-MAD relaxed them, and then, with every mass set to 25 u, melted the middle of the stack at 5000 K, held it at 3200 K for 4.5 ps, cooled it to 1400 K in 9 ps and then to 100 K, and relaxed it. r²SCAN in VASP at 420 eV (PAW, Γ point, dipole correction) then relaxed it for up to 12 steps, towards 0.12 eV/Å. Atoms tagged 0 stayed where the potentials put them, and those tagged 2 moved as one body. A threshold shift is the vacuum step of a blank, which is the same stack with a layer of HfO₂, less this stack's. The learned potential is poor for open 4f shells, so it melted Y in place of Eu, and only the DFT relaxation tells the two apart. There Eu is trivalent, with its 4f electrons held in the core, so their levels are left out of the gap. Our DFT code has no PAW file of Eu, Gd or Yb with 4f in the core, so VASP calculated these cells. The undoped ones are our DFT code's.", "check_against_measurements": "This method missed its check: for six elements, differences between mean shifts were 0.32 V off, where 0.25 was allowed and predicting no change gives 0.44. That supports a large change's direction, and not its size. The other quantities are unchecked. No measured shift was compared for Eu. No measured shift was compared for Ga.", "limits": "There is no silicon channel, gate metal or fixed charge, and the layer was put at the interface by hand. The potentials have no explicit long-range electrostatics. PET-MAD's energies favour large dipoles more than r²SCAN's do, so it probably exaggerates differences between layers. The slab's free faces can set its gap. The melt's height is fixed by an assumed volume for each oxide, which the added thickness mostly repeats.", "note": "This is one small glass. Its step scatters from glass to glass by 0.6 to 1.2 V, depending on the layer, so only the mean of many is a prediction. A state's shares are of its weight inside VASP's PAW spheres, and another division would give other shares.", "zero_of_the_shifts": "The blank only adds HfO₂ to HfO₂, which should shift nothing, yet its vacuum step lies 0.26 ± 0.05 V from that of the stack with no layer, for an unknown cause. So the zero of these shifts is unsure by about that much, and those from the blank were mostly more negative than the measured ones. This layer's mean shift is negative from the blank and positive from the stack with no layer, so the calculation doesn't show which way it moves a threshold.", "threshold_shift_of_all_cells_V": {"mean": -0.096, "standard_error": 0.076, "cells": 128, "mean_from_the_stack_with_no_layer": 0.169}, "r2SCAN": {"vacuum_step_hafnia_less_silica_eV": -0.558, "slab_gap_eV": 3.821, "highest_filled_state_shares": {"O": 0.95, "Si": 0.0, "Hf": 0.05, "Ga": 0.0, "Eu": 0.0}, "lowest_empty_state_shares": {"O": 0.32, "Si": 0.03, "Hf": 0.44, "Ga": 0.17, "Eu": 0.05}, "threshold_shift_V": -0.459, "largest_force_left_eV_per_angstrom": 0.075, "dopants": {"Eu": {"effective_coordination_number": 6.11, "oxygen_bond_angstrom": 2.338, "share_of_its_oxygens_on_Si": 0.46, "share_of_its_oxygens_on_Hf": 0.54}, "Ga": {"effective_coordination_number": 4.08, "oxygen_bond_angstrom": 1.861, "share_of_its_oxygens_on_Si": 0.57, "share_of_its_oxygens_on_Hf": 0.48}}, "Si_O_Si_bridges": 41, "oxygens_on_one_Si": 14, "O_O_bonds": 0}, "structure_from_the_learned_potentials": {"cell_angstrom": [10.5, 10.5, 29.0], "elements": "O Si O O O Si Si Si Si O O Si O O O O Si O O O O O O Si O Si O O O O O Si O O O O Si O O Si O O Si O Si Si O O O Si Si Si Si O Si Si O Si O O O Si Si O O O O O O O O O O Hf O O O Hf Hf Hf O O O Hf O O O O Hf Hf Hf Hf O Hf Hf O O O O O Hf Hf O O O Hf Hf Hf O O O O O O O Hf O O O O O O O Hf O O Hf Hf Hf O O Hf O O O O Hf O O O O O O Hf Ga O O Ga Eu O O O O Ga O Ga O O O O Ga Eu Ga O", "tags": "10011101111111000001100011010111011110101011100001010001110100000111000122221112212121111111212211222121222122221112111221121212211122112211221211111111111111111111", "positions_angstrom": [[3.195, 8.25, 11.326], [4.524, 10.298, 5.922], [1.972, 4.996, 6.468], [3.178, 10.375, 9.95], [3.521, 5.678, 10.893], [6.907, 1.893, 13.99], [3.104, 3.962, 7.038], [9.871, 2.635, 13.941], [7.683, 9.356, 13.157], [1.04, 8.874, 9.943], [5.457, 7.132, 11.942], [1.386, 0.535, 13.468], [5.892, 2.226, 15.194], [7.289, 3.116, 10.558], [4.598, 0.019, 7.56], [3.506, 0.895, 5.259], [0.924, 6.164, 6.933], [7.426, 4.479, 6.315], [9.435, 8.549, 8.632], [2.017, 3.478, 10.449], [6.982, 9.35, 11.716], [1.912, 10.171, 6.864], [0.801, 6.593, 8.502], [9.848, 1.529, 6.266], [7.931, 6.53, 12.869], [6.661, 6.018, 11.988], [3.828, 8.836, 5.698], [10.314, 0.999, 13.872], [4.62, 3.964, 6.371], [3.637, 4.869, 17.896], [2.404, 4.432, 13.182], [0.041, 7.682, 9.48], [3.237, 8.404, 8.216], [5.939, 2.327, 12.711], [0.994, 3.713, 17.891], [8.396, 0.685, 16.263], [2.211, 9.426, 10.867], [7.57, 10.186, 7.515], [6.038, 5.003, 13.097], [2.565, 8.672, 6.742], [4.611, 3.336, 10.698], [9.697, 3.078, 6.673], [5.909, 2.449, 11.067], [3.25, 6.752, 13.405], [1.943, 5.846, 13.871], [2.15, 1.126, 6.142], [9.974, 0.565, 7.579], [9.91, 5.659, 6.549], [6.497, 2.114, 6.902], [3.369, 4.264, 10.096], [7.138, 0.727, 6.332], [6.692, 10.094, 10.316], [8.919, 4.444, 7.021], [8.658, 4.427, 8.639], [4.135, 9.626, 8.845], [7.333, 4.384, 9.546], [5.588, 9.193, 9.506], [3.856, 6.915, 11.876], [6.092, 4.233, 8.517], [1.52, 10.052, 12.199], [2.488, 2.455, 7.038], [8.942, 10.105, 8.397], [6.124, 3.7, 6.974], [1.508, 7.546, 6.259], [8.492, 1.073, 5.487], [7.085, 5.669, 10.482], [8.214, 10.497, 9.819], [9.951, 6.964, 10.779], [3.309, 4.565, 8.503], [6.03, 0.002, 5.386], [0.724, 1.404, 5.409], [5.844, 0.963, 10.511], [3.594, 2.754, 21.923], [5.344, 3.871, 22.205], [0.098, 5.281, 21.723], [5.338, 5.242, 23.674], [2.647, 9.803, 17.812], [6.959, 8.359, 19.56], [7.097, 4.952, 19.554], [7.097, 1.288, 23.314], [7.095, 0.031, 21.732], [3.633, 7.36, 18.361], [1.843, 10.492, 23.686], [7.743, 1.908, 17.804], [7.092, 8.005, 21.915], [5.085, 5.176, 15.424], [1.693, 9.216, 19.994], [2.164, 5.39, 15.457], [1.704, 7.922, 18.334], [3.365, 10.494, 19.557], [0.344, 5.092, 19.505], [10.276, 0.089, 16.109], [3.583, 5.282, 21.723], [10.303, 0.264, 19.646], [8.848, 3.87, 22.207], [8.841, 5.245, 23.674], [0.294, 0.906, 17.715], [10.304, 8.834, 17.03], [8.85, 10.492, 23.684], [5.345, 10.493, 23.687], [5.342, 9.123, 22.214], [3.851, 5.725, 19.658], [3.591, 0.03, 21.73], [1.608, 10.296, 14.928], [0.097, 2.755, 21.925], [3.588, 6.533, 23.308], [1.845, 3.872, 22.211], [8.955, 7.303, 17.324], [0.096, 0.032, 21.726], [0.091, 8.007, 21.918], [5.348, 2.435, 23.734], [1.837, 7.685, 23.738], [1.661, 1.233, 19.929], [4.368, 0.042, 15.711], [6.034, 0.98, 17.615], [3.596, 1.286, 23.314], [9.011, 4.273, 20.068], [8.22, 6.658, 19.055], [5.225, 9.395, 19.98], [1.847, 2.435, 23.741], [5.342, 7.682, 23.736], [1.813, 6.507, 19.827], [5.294, 4.176, 20.112], [7.09, 6.535, 23.303], [5.79, 6.645, 19.596], [7.087, 5.281, 21.719], [3.829, 6.354, 16.543], [8.843, 9.123, 22.21], [0.097, 1.284, 23.314], [9.24, 8.945, 13.15], [0.187, 6.426, 17.938], [6.537, 6.467, 14.774], [7.099, 2.756, 21.92], [8.838, 7.685, 23.735], [8.127, 6.304, 15.874], [5.36, 7.624, 16.027], [1.84, 9.123, 22.211], [3.59, 8.006, 21.924], [3.227, 2.779, 15.847], [2.003, 4.032, 20.138], [1.841, 5.243, 23.685], [8.846, 2.436, 23.741], [8.889, 9.195, 20.052], [0.091, 6.537, 23.308], [2.169, 2.677, 18.898], [7.443, 8.719, 17.664], [8.738, 1.402, 19.402], [1.517, 3.213, 12.126], [4.402, 3.63, 14.085], [10.275, 3.294, 12.546], [7.279, 3.787, 17.939], [2.378, 7.799, 16.186], [2.286, 1.818, 13.127], [4.49, 1.683, 16.72], [0.528, 6.465, 13.517], [1.629, 3.706, 16.158], [0.13, 3.107, 15.277], [8.26, 2.752, 14.088], [3.693, 1.74, 18.458], [7.302, 0.33, 13.831], [2.941, 9.508, 16.006], [6.373, 9.749, 16.043], [9.667, 7.226, 12.547], [6.878, 8.475, 14.256]]}, "structure_after_r2SCAN": {"cell_angstrom": [10.5, 10.5, 29.0], "elements": "O Si O O O Si Si Si Si O O Si O O O O Si O O O O O O Si O Si O O O O O Si O O O O Si O O Si O O Si O Si Si O O O Si Si Si Si O Si Si O Si O O O Si Si O O O O O O O O O O Hf O O O Hf Hf Hf O O O Hf O O O O Hf Hf Hf Hf O Hf Hf O O O O O Hf Hf O O O Hf Hf Hf O O O O O O O Hf O O O O O O O Hf O O Hf Hf Hf O O Hf O O O O Hf O O O O O O Hf Ga O O Ga Eu O O O O Ga O Ga O O O O Ga Eu Ga O", "tags": "10011101111111000001100011010111011110101011100001010001110100000111000122221112212121111111212211222121222122221112111221121212211122112211221211111111111111111111", "positions_angstrom": [[3.19, 8.255, 11.328], [4.524, 10.298, 5.922], [1.972, 4.996, 6.468], [3.175, 10.379, 9.943], [3.517, 5.695, 10.872], [6.921, 1.883, 14.004], [3.104, 3.962, 7.038], [9.875, 2.635, 13.947], [7.672, 9.358, 13.152], [1.039, 8.884, 9.94], [5.466, 7.145, 11.904], [1.399, 0.536, 13.484], [5.9, 2.204, 15.2], [7.289, 3.14, 10.569], [4.598, 0.019, 7.56], [3.506, 0.895, 5.259], [0.924, 6.164, 6.933], [7.426, 4.479, 6.315], [9.435, 8.549, 8.632], [2.017, 3.471, 10.428], [6.965, 9.405, 11.716], [1.912, 10.171, 6.864], [0.801, 6.593, 8.502], [9.848, 1.529, 6.266], [7.948, 6.517, 12.862], [6.668, 6.03, 11.979], [3.828, 8.836, 5.698], [10.332, 1.003, 13.889], [4.62, 3.964, 6.371], [3.675, 4.856, 17.89], [2.361, 4.452, 13.132], [0.046, 7.685, 9.479], [3.237, 8.404, 8.216], [5.967, 2.293, 12.708], [0.994, 3.749, 17.912], [8.466, 0.762, 16.321], [2.21, 9.433, 10.87], [7.57, 10.186, 7.515], [6.037, 5.009, 13.068], [2.565, 8.672, 6.742], [4.608, 3.356, 10.732], [9.697, 3.078, 6.673], [5.911, 2.463, 11.075], [3.275, 6.74, 13.397], [1.95, 5.854, 13.862], [2.15, 1.126, 6.142], [9.974, 0.565, 7.579], [9.91, 5.659, 6.549], [6.497, 2.114, 6.902], [3.365, 4.271, 10.099], [7.138, 0.727, 6.332], [6.684, 10.118, 10.304], [8.919, 4.444, 7.021], [8.658, 4.427, 8.639], [4.135, 9.626, 8.845], [7.333, 4.398, 9.548], [5.587, 9.199, 9.503], [3.865, 6.921, 11.865], [6.092, 4.233, 8.517], [1.53, 10.066, 12.201], [2.488, 2.455, 7.038], [8.942, 10.105, 8.397], [6.124, 3.7, 6.974], [1.508, 7.546, 6.259], [8.492, 1.073, 5.487], [7.092, 5.694, 10.465], [8.214, 10.508, 9.812], [9.958, 6.965, 10.775], [3.309, 4.565, 8.503], [6.03, 0.002, 5.386], [0.724, 1.404, 5.409], [5.84, 0.995, 10.461], [3.65, 2.779, 21.928], [5.4, 3.896, 22.21], [0.154, 5.306, 21.728], [5.394, 5.267, 23.679], [2.733, 9.766, 17.851], [7.0, 8.35, 19.602], [7.153, 4.979, 19.585], [7.153, 1.313, 23.319], [7.151, 0.056, 21.737], [3.689, 7.328, 18.364], [1.899, 10.516, 23.691], [7.776, 1.932, 17.861], [7.148, 8.03, 21.92], [5.122, 5.176, 15.427], [1.77, 9.216, 20.017], [2.213, 5.373, 15.432], [1.782, 7.909, 18.38], [3.421, 10.508, 19.584], [0.389, 5.122, 19.538], [10.33, 0.146, 16.146], [3.639, 5.307, 21.728], [10.369, 0.259, 19.67], [8.904, 3.894, 22.213], [8.897, 5.269, 23.68], [0.419, 0.915, 17.74], [10.29, 8.885, 17.014], [8.906, 10.517, 23.689], [5.401, 10.517, 23.693], [5.398, 9.147, 22.22], [3.905, 5.701, 19.662], [3.648, 0.055, 21.736], [1.63, 10.294, 14.936], [0.153, 2.78, 21.93], [3.644, 6.558, 23.313], [1.901, 3.897, 22.216], [8.992, 7.347, 17.368], [0.152, 0.057, 21.732], [0.147, 8.031, 21.923], [5.404, 2.46, 23.739], [1.893, 7.71, 23.743], [1.713, 1.223, 19.977], [4.372, 0.051, 15.726], [6.067, 1.02, 17.646], [3.652, 1.31, 23.319], [9.059, 4.304, 20.092], [8.248, 6.674, 19.077], [5.279, 9.404, 19.994], [1.903, 2.459, 23.746], [5.399, 7.707, 23.741], [1.89, 6.498, 19.844], [5.352, 4.186, 20.126], [7.146, 6.56, 23.309], [5.823, 6.645, 19.613], [7.143, 5.306, 21.724], [3.864, 6.341, 16.55], [8.899, 9.148, 22.216], [0.153, 1.308, 23.32], [9.229, 8.949, 13.137], [0.214, 6.484, 18.01], [6.566, 6.464, 14.792], [7.155, 2.78, 21.926], [8.894, 7.709, 23.74], [8.149, 6.394, 15.9], [5.395, 7.604, 16.033], [1.897, 9.148, 22.216], [3.646, 8.03, 21.929], [3.218, 2.759, 15.858], [2.036, 4.035, 20.148], [1.897, 5.268, 23.69], [8.902, 2.46, 23.746], [8.953, 9.205, 20.066], [0.147, 6.561, 23.313], [2.155, 2.661, 18.909], [7.483, 8.735, 17.719], [8.827, 1.409, 19.408], [1.496, 3.199, 12.105], [4.372, 3.627, 14.063], [10.255, 3.279, 12.536], [7.342, 3.81, 17.974], [2.398, 7.772, 16.215], [2.295, 1.825, 13.131], [4.498, 1.685, 16.743], [0.545, 6.505, 13.527], [1.64, 3.713, 16.18], [0.145, 3.118, 15.274], [8.268, 2.748, 14.094], [3.703, 1.74, 18.472], [7.335, 0.32, 13.872], [2.956, 9.493, 16.027], [6.418, 9.762, 16.056], [9.673, 7.232, 12.547], [6.84, 8.45, 14.201]]}, "run_times": ["melt and quench of 2 cells with the learned potential PET-MAD, 64 runs (164 atoms): 3,142 to 5,667 s each on 4 vCPUs (AMD EPYC).", "r²SCAN relaxation in VASP, 128 runs (164 atoms): 1,102 to 7,473 s each on 16 vCPUs (AMD EPYC, Intel Xeon).", "HSE06 single point in VASP, 4 runs (164 atoms): 1,458 to 1,995 s each on 16 vCPUs (AMD EPYC, Intel Xeon)."]}